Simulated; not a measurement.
{"formula": "Co3O2F4", "space_group": "P2_1/c", "property": "effective masses", "method": {"name": "r²SCAN+U without spin–orbit coupling or phonons, as the bare bands' conductivity masses, averaged over each edge's carriers at 300 K", "program": "The DFT code and BoltzTraP2 26.3.1"}, "notes": ["A carrier's mass is the harmonic mean over directions.", "The distance to the next band is the least at one k-point, among the states within 0.1 eV of the edge.", "The moments are held in their order, which a real crystal may have lost at 300 K. Another order, even of nearly the same energy, can halve or double a heavy mass.", "Values are capped at 50 mₑ. A heavier mass is only rough, and the interpolation's noise can make it far too light.", "These masses can depend strongly on the U, and with the same U two codes differed by a quarter in one of our tests. Real carriers in such a crystal may hop as small polarons, which are left out.", "Coordinates of k are in the reciprocal axes of the conventional cell.", "The remaining notes are on the crystal's structure and ground state.", "In our tests on five chlorides and bromides, the gap in r²SCAN with a U was up to 1.5 eV too narrow. We have tested no fluoride, whose gap may be several eV too narrow.", "r²SCAN+U can choose the wrong magnetic order, or give one to a crystal that really has none."], "caution": "Some of these results are doubtful; see the notes after them.", "structure": {"cell": {"a": 4.547, "b": 4.617, "c": 10.3, "beta": 115.88}, "sites": [["Co", "2a", 0, 0, 0], ["Co", "4e", 0.2872, 0.0376, 0.3264], ["O", "4e", 0.0331, 0.183, 0.8336], ["F", "4e", 0.3029, 0.6865, 0.9996], ["F", "4e", 0.3834, 0.226, 0.1692]], "relaxed_in": "r²SCAN+U (U = 2.3 eV on Co)", "starting_structure": "a calculated one from the Materials Project"}, "values": {"electron_mass_mₑ": 17, "electron_masses_by_direction_mₑ": {"along b": 8.6, "at 8° from a": 22, "at 8° from the normal to the ab plane": "over 50"}, "electron_density_of_states_mass_mₑ": 17, "effective_density_of_conduction_states_at_300_K_per_cm3": 1.8e+21, "conduction_bottom_at": "near k = (0.3, 0.33, −0.5)", "distance_to_the_next_conduction_band_of_its_spin_eV": 0.03, "hole_mass_mₑ": 11, "hole_masses_by_direction_mₑ": {"at 3° from c": 7.1, "along b": 13, "at 3° from the normal to the bc plane": 19}, "hole_density_of_states_mass_mₑ": 15, "effective_density_of_valence_states_at_300_K_per_cm3": 1.4e+21, "valence_top_at": "near k = (0.24, 0.21, −0.28)", "distance_to_the_next_valence_band_of_its_spin_eV": 0.05}, "ground_state": {"method": "r²SCAN+U", "program": "dft", "energy_above_hull_meV_per_atom": 76, "magnetic_order": "antiferromagnetic"}, "notes_on_the_results": {"notes": ["Electrons, whose edge lies at a point near k = (0.3, 0.33, −0.5): 8.57 mₑ along b, 21.7 at 8° from a and 60 at 8° from the normal to the ab plane, with a harmonic mean of 16.7. Their density-of-states mass, with all bands and valleys, is 17.0 mₑ. At the edge's own wavevector, the next band of its spin lies 0.21 eV higher. Among the states within 0.1 eV of the edge, that vertical distance falls to about 0.03 eV.", "HSE06 puts the valence top near k = (0.33, 0.38, −0.5), so the holes' masses may differ from these.", "The gap of these bands, 1.40 eV, is well under HSE06's, 2.51, but HSE06 can overstate the gaps of such compounds, so either may be the nearer.", "The remaining notes are on the crystal's structure and ground state.", "The crystal's relaxation began in space group P2_1 with 18 atoms in the primitive cell, and ended within 0.03 Å of the higher symmetry of space group P2_1/c.", "In r²SCAN+U, a start with 4 of a cell's 6 Co atoms switched from high to low spin relaxes to about 576 meV per switched Co above the ground state, with its net moment held. Any remaining spins were started parallel, so that figure includes whatever that costs against their best order. Another of its starts ends closer, 236 meV per switched Co above the ground state, with some of its Co at 2.0 μB or less. The balance between spin states depends strongly on the U, so the real crystal may be in another.", "Its competing phases had fewer starts in their searches, so one with Co may have a lower state too, which would raise the energy above the hull."], "on_the_method": {"known_error": "We have no test on magnets or on bands as narrow as its electrons' and holes', whose masses depend strongly on the functional and the U, and whose real carriers often hop as small polarons."}}, "run_times": {"this_property": ["r²SCAN+U single point with band energies, 6 runs (18 atoms, 196 k-points, spin-polarised): from 20 s (bands at 2 k-points) to 4.4 min (bands at 82 k-points) on 16 vCPUs (Intel Xeon), summing to 9.6 min.", "BoltzTraP2, band interpolation and Boltzmann transport (18 atoms, 12 bands, 492 irreducible k-points): 25 s on 4 vCPUs (Intel Xeon).", "Together these used 2.6 vCPU-hours."]}}